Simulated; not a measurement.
{"formula": "CoNi6Zn", "space_group": "P4/mmm", "property": "magnetic ground state among collinear orders", "method": {"name": "r²SCAN", "program": "dft", "known_error": "On metals of V to Ni other than oxides and halides in our tests, it told rightly whether a magnet has a net moment or is an antiferromagnet in 82 of 96, made strong magnets' net moments 14% too large on average, and gave moments to 13 of 22 that have no magnetic order. Its competing phases and elements may have used any of our builds. Put on one zero, their energies agreed within 0.13 meV per atom in nine of ten, but about one magnetic run in fifty ended in another state."}, "notes": ["The moments are spins alone, and a site's is that within a sphere whose radius is about 0.4 of its atom's shortest bond.", "A label such as Ni1 counts that element's sites, in the structure's order.", "Moments that are too large can reverse the polarisation's sign, as they do in iron.", "r²SCAN puts the magnetic metals Cr, Fe and Co too low in energy beside many of their compounds, so one that has been made can seem unstable, most of all where that element is among its competing phases.", "In our tests r²SCAN made most magnetic metals' net moments too large, a few by over half. A weak moment can be several times too large, and even a large one may not be real."], "caution": "Some of these results are doubtful; see the notes after them.", "values": {"magnetic_order": "ferromagnetic", "kind_of_order_is_decided_in_this_method": true, "net_moment_μB_per_formula_unit": 5.76, "magnetisation_T": 0.78, "site_moments_μB": {"Co": 2.1, "Ni1": 0.8, "Ni2": 0.57, "Ni3": 0.71, "Zn": -0.04}, "spin_polarisation_at_fermi_level_percent": -56, "list_of_orders": [{"order": "parallel spins", "energy_meV_per_magnetic_atom": 0}, {"order": "spins opposed in none of the Co–Ni1 pairs at 2.48 Å, none of the Co–Co pairs at 3.50 Å and half at 7.03 Å", "energy_meV_per_magnetic_atom": 13.9}, {"order": "spins opposed in none of the Co–Ni1 pairs at 2.48 Å, none of the Co–Co pairs at 3.50 Å and all at 7.03 Å", "energy_meV_per_magnetic_atom": 26}]}, "structure": {"cell": {"a": 3.505, "c": 7.032}, "sites": [["Co", "1a", 0, 0, 0], ["Ni", "1c", 0.5, 0.5, 0], ["Ni", "1d", 0.5, 0.5, 0.5], ["Ni", "4i", 0, 0.5, 0.244], ["Zn", "1b", 0, 0, 0.5]], "relaxed_in": "r²SCAN", "starting_structure": "a calculated one from the Alexandria database"}, "ground_state": {"method": "r²SCAN", "program": "dft", "energy_above_hull_meV_per_atom": 5}, "notes_on_the_results": {"notes": ["By their coarse meshes of k-points, the list's energies can be several meV off.", "The polarisation is averaged over about 0.1 eV, and is negative since it favours the minority spin.", "This is the lowest state found from 13 collinear starts. The list's distances and energies, per Co or Ni atom, are from rougher runs with fewer k-points, on the structure relaxed from parallel spins. With the two compared states relaxed and with the full k-points, the best other state of short period (spins opposed in none of the Co–Ni1 pairs at 2.48 Å, none of Co–Co at 3.50 Å and all at 7.03 Å) lies 25 meV per Co or Ni atom higher. An order that turns over less often, as with two layers up and two down, or unevenly, as with one spin in four, lies closer to parallel spins, at +12.3 meV per Co or Ni atom with the full k-points, but isn't counted as the best other state. The list leaves out further states, from +56 up."]}}